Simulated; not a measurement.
{"formula": "V12CuGa3", "space_group": "Pmmm", "property": "relaxed structure and formation energy", "method": {"name": "r²SCAN", "program": "dft", "known_error": "On magnetic metals in our tests, it missed measured formation enthalpies by 0.08 eV per atom and volumes by 2% on average. Its competing phases and elements may have used any of our builds. Put on one zero, their energies agreed within 0.13 meV per atom in nine of ten, but about one magnetic run in fifty ended in another state."}, "notes": ["A learned potential took the relaxation's first steps, and DFT finished it. No distortion of lower symmetry was looked for, except any that an order of spins or orbitals brings, so the crystal may be unstable against one.", "The hull is built from a list of measured and predicted phases of these elements, in the same method. Most of those were relaxed by a learned potential and then loosely by DFT, which in a few left the potential's cell as it was.", "In our tests the cohesive energies of 22 transition metals missed by 0.4 eV per atom on average, and a compound carries its elements' errors in proportion.", "The states at the Fermi level are averaged over about 0.1 eV.", "A label such as V1 counts that element's sites, in the structure's order.", "The formation energy is relative to bcc V, fcc Cu and α-Ga.", "Our list of phases has no other structure of this formula, so none was compared.", "r²SCAN can give a metal moments that are too large, or that the real one lacks, and can choose the wrong order."], "caution": "Some of these results are doubtful; see the notes after them.", "values": {"formation_energy_eV_per_atom": -0.175, "energy_above_hull_meV_per_atom": 36, "cohesive_energy_eV_per_atom": 4.45, "band_gap_eV": 0.0, "states_at_fermi_level_per_eV_per_atom": 0.98, "unenhanced_sommerfeld_coefficient_mJ_per_K2_per_mol_of_atoms": 2.32, "density_g_per_cm3": 6.73, "volume_Å3_per_atom": 13.64, "magnetic_order": "antiferromagnetic", "kind_of_order_is_decided_in_this_method": true, "net_moment_μB_per_formula_unit": 0.0, "dimensions_of_bonding": 3, "is_polar": false, "nearest_neighbours_Å": {"V–V": 2.32, "V–Cu": 2.65, "V–Ga": 2.66}, "neighbours": {"V1 and V3": "10 V (2 at 2.32 to 2.42 and 8 at 2.90 to 2.93 Å), 2 Cu at 2.65 to 2.66 Å and 2 Ga at 2.68 to 2.69 Å", "V2 and V4": "10 V (2 at 2.37 to 2.45 and 8 at 2.92 to 2.96 Å) and 4 Ga at 2.66 to 2.68 Å", "V5": "10 V (2 at 2.37 to 2.40 and 8 at 2.90 to 2.96 Å), 1 Cu at 2.65 Å and 3 Ga (2 at 2.67 and 1 at 2.69 Å)", "Cu": "12 V (8 at 2.65 and 4 at 2.66 Å) [icosahedron]", "Ga1 and Ga2": "12 V at 2.66 to 2.69 Å [icosahedron]"}, "lowest_mixture_of_other_formulas": [{"formula": "V3Ga", "space_group": "Fm-3m", "share_of_atoms": 0.562, "formation_energy_eV_per_atom": -0.278, "structure_is_from": "our own calculations"}, {"formula": "V7Ga", "space_group": "F4_132", "share_of_atoms": 0.375, "formation_energy_eV_per_atom": -0.147, "structure_is_from": "our own calculations"}, {"formula": "Cu", "share_of_atoms": 0.062}], "energy_above_that_mixture_meV_per_atom": 36}, "structure": {"cell": {"a": 4.772, "b": 4.777, "c": 9.574}, "sites": [["V", "2m", 0, 0.2537, 0], ["V", "2n", 0, 0.2486, 0.5], ["V", "2s", 0.5, 0, 0.1209], ["V", "2s", 0.5, 0, 0.3721], ["V", "4x", 0.2517, 0.5, 0.2472], ["Cu", "1f", 0.5, 0.5, 0], ["Ga", "1h", 0.5, 0.5, 0.5], ["Ga", "2q", 0, 0, 0.25]], "relaxed_in": "r²SCAN", "before_relaxation": {"source": "a calculated one from the Alexandria database", "space_group": "Pmmm", "cell": {"a": 4.758, "b": 4.765, "c": 9.557}, "sites": [["V", "2m", 0, 0.2548, 0], ["V", "2n", 0, 0.2457, 0.5], ["V", "2s", 0.5, 0, 0.1183], ["V", "2s", 0.5, 0, 0.3697], ["V", "4x", 0.2521, 0.5, 0.2472], ["Cu", "1f", 0.5, 0.5, 0], ["Ga", "1h", 0.5, 0.5, 0.5], ["Ga", "2q", 0, 0, 0.25]]}}, "notes_on_the_results": {"notes": ["The relaxed crystal is itself among the listed phases, one from Alexandria.", "In its magnetic order, a distortion shifts atoms by up to 0.07 Å, which is averaged out in the structure that is given."]}, "run_times": {"relaxation_and_ground_state": ["The learned potential PET-OMat, first guess at the structure, which DFT may not use (16 atoms): 8 s on 4 vCPUs (AMD EPYC).", "r²SCAN single point, 3 runs (16 atoms): from 17 s (216 k-points, light settings) to 55 s (48 k-points, spin-polarised) on 4 vCPUs (AMD EPYC), summing to 1.7 min.", "r²SCAN single point, 58 runs (spin-polarised): from 9 s to 3.6 min (both of those: 16 atoms, 216 k-points, light settings) on 16 vCPUs (AMD EPYC), summing to 48 min.", "r²SCAN relaxation, 6 runs (spin-polarised): from 47 s (16 atoms, 180 k-points, 6 steps) to 2.3 min (16 atoms, 180 k-points, 8 steps) on 16 vCPUs, summing to 9.1 min.", "r²SCAN single point, 7 runs (spin-polarised, light settings): from 54 s (16 atoms, 216 k-points) to 9.4 min (32 atoms, 108 k-points) on 16 vCPUs (AMD EPYC), summing to 24 min.", "r²SCAN single point with band energies (16 atoms, 448 k-points, bands at 499 k-points, spin-polarised): 3.6 min on 16 vCPUs (AMD EPYC).", "Together these used 23 vCPU-hours."]}}